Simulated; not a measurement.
{"property": "binding of a point defect to a dislocation", "host": "SiC", "host_structure": "zinc-blende", "dislocation": "perfect screw dislocation", "burgers_vector": "1/2⟨110⟩, 3.08 Å long", "line": "⟨110⟩", "form": "glide set, reconstructed with a double period, which in r²SCAN lies 0.05 eV/Å above the lowest form found", "defect": "Nb in place of Si", "series": ["Substitutes for Si, and its vacancy, at the perfect screw dislocation (glide set) in 3C-SiC, by defect", "Nb in place of Si at the dislocations of 3C-SiC, by dislocation"], "definition": "The defect's energy in the perfect crystal less that at its best place found at the core, each over the same cell without it, so that a positive value means attraction. The defect is defined by the atoms added and removed, and may take any shape. The main value has the Fermi level at the middle of each method's own gap, and on each side the charge that HSE06 makes stable there, among those found. The cores' own bands keep their filling.", "cell": "A periodic cell of 576 atoms, 12.3 Å long along the line, has two straight dislocations of opposite sign. Each lies 15 Å from the nearest other, and the cell was strained to cancel its mean stress, except along the line. They were begun undissociated, and the cell is too small for widely split partials. One dislocation takes the defect.", "method": "Plane-wave PAW DFT in our DFT code, at 0 K, with no vibrations or spin–orbit coupling. Every run has a cutoff of 330 eV (the middle of its fade, and below the program's default for many elements) and Gaussian smearing of 0.01 eV. r²SCAN relaxed the structures, at its own lattice. The values in HSE06 and a dielectric-dependent r²SCAN hybrid (15.3% exact exchange, which is 1/ε∞ in r²SCAN) are single points on those. Each supercell's energy follows our DFT code's search for lower electronic states, magnetic ones included. The reference is a perfect supercell of 576 atoms with the same length along the line. Forces are under 0.02 eV/Å, at the k-point (¼, ¼, ¼). Charged cells have Kumagai and Oba's correction, with r²SCAN's static permittivity (a mean of 9.8), and the two cells are aligned by the potential at the atoms farthest from the cores. A charge counts only where our own test finds its carriers bound to the defect, and not spread through the cell or along a core. A carrier that only a hybrid's own relaxation would trap is missed.", "search": "At the core the learned potential PET-MAD made 62 relaxations, from unlike sites and from random leaps. At each charge of the main search another learned potential relaxed 41 starts. DFT relaxed 14 structures: the lowest of those and some sites picked for their strain or bonding, and at other charges its own lowest and some with a bond opened. The perfect crystal was searched likewise, with 3 in DFT.", "known_errors": "This kind of calculation missed its small check against measurements. In Si, r²SCAN binds neutral O 44% and neutral B 90% more strongly than measured, and neutral Au 53% more weakly, though measurements average over sites. A weaker check of sites, mostly against images of nitride alloys, passed with 9 of 10: in eight cases in GaN, AlN and diamond (four from one experiment) r²SCAN puts the solute on the observed side of the core, as its size alone would, and in GaN it picks the dislocation that gathers more Al, but not the one that gathers more Mg. Binding energies in other hosts, and the charge levels, are unchecked. In 15 repeats, a cell with 1.8 times the atoms changed r²SCAN's binding by 0.025 eV (3%) on average, and by up to 0.08 eV (20%) for a charged dopant in GaAs. In 5, a longer line changed it by 0.016 eV (1%) on average. In 29 random cases, two searches from different seeds, one twice as wide and neither with exchanges of atoms, gave main values within 0.05 eV in 25. For a vacancy and an interstitial in SiC they differed by 0.6 and 0.7 eV (19 and 66%). In 6 cases the energy at some charge differed by over 0.1 eV, so the other charges and the levels are less sure. On 67 bindings in 14 semiconductors, r²SCAN in VASP differed by 0.024 eV (2%) on average, and at most by 0.18 eV (43%), for Cu in InP. That leaves out five in which VASP ended in another spin state, and those in which it gave no value. In 58 tests of r²SCAN, PBEsol and RPBE on small cells, these settings gave forces within 0.5% of those at 600 eV with the default cores.", "charge": {"at_the_core": 1, "in_the_perfect_crystal": 1}, "binding_energy_eV": {"r²SCAN": 1.25, "HSE06": 1.25, "dielectric-dependent r²SCAN hybrid": 1.27}, "agreement": "All find attraction. They span 0.02 eV, or 2% of their mean size.", "by_charge": {"+1": {"r²SCAN at the core": "4 C at 1.97–2.15 Å, 0.0 μB", "r²SCAN in the perfect crystal": "4 C at 2.02 Å, 0.0 μB", "binding_eV": {"r²SCAN": 1.25, "HSE06": 1.25}}, "0": {"r²SCAN at the core": "4 C at 2.06–2.17 Å, 1.0 μB", "r²SCAN in the perfect crystal": "leaves electrons in a band"}, "−1": {"r²SCAN at the core": "4 C at 1.95–2.19 Å, 0.0 μB, but not stable while the clean core is neutral, so the core itself may hold these carriers", "r²SCAN in the perfect crystal": "leaves electrons in a band"}}, "charge_levels": {"about": "Transitions between the charges that count, in eV above the perfect crystal's valence edge, so with no shallow, hydrogen-like ones. HSE06 has only the charges that r²SCAN makes stable in or near its gap, at the core or in the crystal. The core's are given only within the window in which the clean core stays neutral, as judged by the clean array's bands and by opening a bond to trap two carriers.", "r²SCAN": {"crystal's_gap": 1.72, "in_the_perfect_crystal": "none found", "window": [0.28, 1.72], "at_the_core": {"+1/0": 1.31}, "binding_eV_with_the_Fermi_level_at_the_window's_ends": [1.25, 1.67]}, "HSE06": {"crystal's_gap": 2.23, "in_the_perfect_crystal": "none found", "window": [0.49, 2.23], "at_the_core": {"+1/0": 1.66}, "binding_eV_with_the_Fermi_level_at_the_window's_ends": [1.25, 1.82]}}, "structures_in_r²SCAN": {"about": "Of the main states. Atoms are given in Å from the guest, with z along the line, and at the core y normal to {111}. The crystal's nearest neighbours are 1.89 Å apart. A Löwdin charge depends on its basis, and suits only a comparison of the two places.", "clean_core": {"period_ang": 6.16, "in_6.16_ang_of_line": {"rings_of_3_4_5_or_7_atoms": {"5": 4, "7": 8}, "atoms_without_their_four_usual_neighbours": {"C bonded to 1 C and 3 Si": 2, "Si bonded to 3 C and 1 Si": 2}}, "shortest_and_longest_bonds_ang": {"Si–C": [1.82, 2.04], "C–C": [1.68, 1.68], "Si–Si": [2.52, 2.52]}, "least_and_greatest_bond_angle_deg": [89, 128]}, "at_the_core": {"ang_from_the_core's_middle": 3.1, "clean_site's_Voronoi_volume_percent_over_the_crystal's": 2.7, "clean_site's_neighbours": {"C": 4}, "electron's_potential_energy_at_the_clean_site_over_the_far_atoms'_eV": -0.16, "nearest_atoms": "4 C at 1.97–2.15 Å", "ang_off_its_site": 0.17, "host_atoms_that_moved_over_0.3_bonds": 0, "Lowdin_charge_e": 1.19, "moment_added_to_the_cell_muB": 0.0, "charge_correction_eV": 0.11, "atoms": ["Nb 0.00 0.00 0.00", "C 1.02 -0.62 1.56", "C 0.09 2.03 0.27", "C -1.88 -0.56 0.66", "C 1.16 -0.71 -1.67", "Si -2.67 0.11 -0.92", "Si 1.14 -2.57 0.95", "Si 0.13 0.02 -2.99", "Si -0.84 2.60 -1.25", "C -1.69 -0.46 -2.49", "Si 2.83 0.04 1.43", "Si 1.90 2.58 0.08", "Si -1.83 -2.38 1.13", "C -0.52 -3.22 0.10", "Si 0.05 0.08 3.26", "Si 2.87 0.02 -1.66", "Si -0.85 2.62 1.87"]}, "in_the_perfect_crystal": {"nearest_atoms": "4 C at 2.02 Å", "ang_off_its_site": 0.0, "host_atoms_that_moved_over_0.3_bonds": 0, "Lowdin_charge_e": 1.21, "moment_added_to_the_cell_muB": 0.0, "charge_correction_eV": 0.11, "atoms": ["Nb 0.00 0.00 0.00", "C 0.96 -0.68 1.65", "C 0.96 -0.68 -1.65", "C 0.00 2.02 0.00", "C -1.91 -0.68 0.00", "Si -0.01 0.01 -3.13", "Si -0.01 0.01 3.13", "Si -0.91 2.55 -1.57", "Si -2.71 0.01 -1.57", "Si -0.91 2.55 1.57", "Si -2.71 0.01 1.57", "Si 1.82 2.55 0.00", "Si -1.80 -2.56 0.00", "Si 2.72 0.00 -1.56", "Si 2.72 0.00 1.56", "Si 0.90 -2.57 -1.56", "Si 0.90 -2.57 1.56"]}}, "run_times": ["r²SCAN relaxation of the host alone in the dipole's cell, with a search for lower electronic states, in our DFT code (576 atoms): 334 s on 16 vCPUs (AMD EPYC).", "a search of a defect's sites and shapes, with the learned potential PET-MAD, 2 runs (576 atoms): 253 to 347 s each on 16 vCPUs (AMD EPYC, Intel Xeon).", "r²SCAN relaxation of the defect in the dipole's cell, with a search for lower electronic states, in our DFT code, 14 runs (576 atoms): 28 to 124 s each on one H100.", "relaxations with a learned potential, and not DFT, 6 runs (576 atoms): 4 to 8 s each on one shared H100.", "r²SCAN relaxation of the host after the guest has left, in the dipole's cell, with a search for lower electronic states, in our DFT code (576 atoms): 19 s on one H100.", "HSE06 single point of the defect in the dipole's cell, with a search for lower electronic states, in our DFT code, 2 runs (576 atoms): 57 to 61 s each on one H100.", "HSE06 single point of the host alone in the dipole's cell, with a search for lower electronic states, in our DFT code (576 atoms): 31 s on one H100.", "r²SCAN relaxation of carriers that the clean core traps, in the dipole's cell, with a search for lower electronic states, in our DFT code, 4 runs (576 atoms): 308 to 1,838 s each on 16 vCPUs (AMD EPYC).", "HSE06 single point of carriers that the clean core traps, in the dipole's cell, with a search for lower electronic states, in our DFT code (576 atoms): 28 s on one H200.", "HSE06 single point of carriers that the clean core traps, in the dipole's cell, with a search for lower electronic states, in our DFT code (576 atoms): 31 s on one H100.", "dielectric-dependent r²SCAN hybrid single point of the defect in the dipole's cell, with a search for lower electronic states, in our DFT code (576 atoms): 64 s on one H100.", "dielectric-dependent r²SCAN hybrid single point of the host alone in the dipole's cell, with a search for lower electronic states, in our DFT code (576 atoms): 40 s on one H200.", "r²SCAN relaxation of the host alone in the perfect supercell, with a search for lower electronic states, in our DFT code (576 atoms): 245 s on 16 vCPUs (AMD EPYC).", "r²SCAN relaxation of the defect in the perfect supercell, with a search for lower electronic states, in our DFT code, 3 runs (576 atoms): 23 to 43 s each on one H100.", "HSE06 single point of the defect in the perfect supercell, with a search for lower electronic states, in our DFT code (576 atoms): 33 s on one H100.", "HSE06 single point of the host alone in the perfect supercell, with a search for lower electronic states, in our DFT code (576 atoms): 29 s on one H200.", "dielectric-dependent r²SCAN hybrid single point of the defect in the perfect supercell, with a search for lower electronic states, in our DFT code (576 atoms): 42 s on one H100.", "dielectric-dependent r²SCAN hybrid single point of the host alone in the perfect supercell, with a search for lower electronic states, in our DFT code (576 atoms): 36 s on one H200."]}